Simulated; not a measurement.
{"formula": "Ti2Ag", "space_group": "I4/mmm", "property": "relaxed structure and ground state", "method": {"name": "vdW-DF-cx", "program": "VASP 6.6.1", "in_general": "The crystal is relaxed with density functional theory in VASP, a plane-wave PAW code, using vdW-DF-cx, a nonlocal van der Waals functional, with spin. DFT starts from a learned potential's guess (PET-MAD or PET-OMat) where that lies near the starting structure, and from the starting structure too where the guess goes far. A few collinear magnetic orders are tried wherever a moment survives, and the relaxation keeps the starting symmetry unless such an order lowers it. All this is at 0 K, for perfectly ordered crystals, without zero-point energy, spin–orbit coupling or a Hubbard U. VASP gives the energies, forces and stresses, and our own optimiser moves the atoms and the cell, with the stress corrected for the finite cutoff."}, "structure": {"cell": {"a": 2.901, "c": 11.872}, "sites": [["Ti", "4e", 0, 0, 0.3284], ["Ag", "2a", 0, 0, 0]], "relaxed_in": "vdW-DF-cx", "starting_structure": "a calculated one from the Materials Project", "before_relaxation": {"space_group": "I4/mmm", "cell": {"a": 2.945, "c": 11.824}, "sites": [["Ti", "4e", 0, 0, 0.3285], ["Ag", "2a", 0, 0, 0]]}}, "values": {"volume_Å3_per_atom": 16.66, "density_g_per_cm3": 6.77, "formation_energy_eV_per_atom": -0.074, "band_gap_eV": 0.0, "magnetic_order": "none"}, "notes_on_the_results": {"notes": ["Relaxed Ti₂Ag: space group I4/mmm, 3 atoms in the primitive cell, 16.66 Å³ per atom, 6.77 g/cm³", "Neighbours: Ti has 8 Ti (4 at 2.77 and 4 at 2.90 Å) and 4 Ag at 2.89 Å [cuboctahedron]. Ag has 8 Ti at 2.89 Å and 4 Ag at 2.90 Å [cuboctahedron].", "Formation energy: −0.074 eV per atom, from ω-Ti (space group P6/mmm; vdW-DF-cx puts this form 14 meV per atom lower than hcp Ti) and fcc Ag (space group Fm-3m).", "Magnetism: no moments. No lower state came from starting with parallel spins.", "Band gap (vdW-DF-cx): none, so it is a metal. The density of states at the Fermi level, averaged over about 0.1 eV, is 0.70 per eV per atom."]}, "run_times": {"this_calculation": ["VASP, vdW-DF-cx single point, 3 runs (3 atoms, light settings): from 17 s (512 k-points) to 49 s (512 k-points, spin-polarised) on 16 vCPUs (AMD EPYC), summing to 98 s.", "The learned potential PET-OMat, finite-difference Hessian to precondition DFT's relaxation, 2 runs (3 atoms): 9 to 13 s each on 4 vCPUs (Intel Xeon).", "VASP, vdW-DF-cx relaxation, 2 runs (3 atoms): 66 s (400 k-points, 3 steps) and 2.8 min (2,352 k-points, 4 steps) on 16 vCPUs (Intel Xeon).", "VASP, vdW-DF-cx single point with band energies (3 atoms, 1,125 k-points, bands at 184 k-points): 68 s on 16 vCPUs (AMD EPYC).", "Together these used 1.8 vCPU-hours."]}}